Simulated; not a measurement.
{"formula": "Li3FeIn2O6", "space_group": "C2/m", "property": "refractive index and optical absorption", "method": {"name": "r²SCAN+U by independent particles, moved to HSE06's gap, without excitons, local fields, phonons or spin–orbit coupling", "program": "dft", "known_error": "We have no test on magnets, and in our tests on 54 other crystals with direct gaps over 1.2 eV, it missed the refractive index measured below the gap by 3% on average."}, "notes": ["In a magnet one shift for all transitions is crude, and those within an ion's own shell, which colour many such crystals, are missing.", "Spin–orbit coupling, which is left out, may change the gap and this spectrum.", "The onsets share the error of HSE06's gap. In our tests on 44 magnetic insulators of 3d metals, HSE06 missed the measured gap, mostly an edge of absorption, by 0.7 eV on average, and was usually too wide.", "The remaining notes are on the crystal's structure and ground state.", "In our tests on oxides, the gap in r²SCAN with a U missed measured ones by 0.5 eV on average, and was about as often too wide as too narrow.", "r²SCAN+U can choose the wrong magnetic order, or give one to a crystal that really has none."], "structure": {"cell": {"a": 5.367, "b": 9.381, "c": 5.222, "beta": 109.07}, "sites": [["Li", "2a", 0, 0, 0], ["Li", "4g", 0, 0.3521, 0], ["Fe", "2d", 0, 0.5, 0.5], ["In", "4h", 0, 0.1676, 0.5], ["O", "4i", 0.257, 0, 0.7354], ["O", "8j", 0.2324, 0.3427, 0.7346]], "relaxed_in": "r²SCAN+U (U = 2.5 eV on Fe)", "starting_structure": "a calculated one, made by putting other elements into a structure from the Materials Project or the Crystallography Open Database and relaxing it with the learned potential PET-OMat"}, "values": {"refractive_index_at_long_wavelengths": 1.95, "electronic_permittivity": 3.81, "refractive_index_at_589_nm": 2.0, "refractive_index_at_589_nm_by_polarisation": {"perpendicular to the ab plane": 1.94, "along a": 2.03, "along b": 2.04}, "birefringence_at_long_wavelengths": 0.092, "birefringence_at_589_nm": 0.103, "abbe_number": 26, "onset_of_direct_absorption_at_1_per_μm_eV": 3.85, "onset_above_band_gap_eV": 0.17, "onset_of_direct_absorption_at_10_per_μm_eV": 4.52, "direct_absorption_at_589_nm_per_μm": 0, "efficiency_of_an_ideal_solar_cell_0.5_μm_thick_by_direct_absorption_percent": 0.2}, "ground_state": {"method": "r²SCAN+U", "program": "dft", "energy_above_hull_meV_per_atom": 38, "magnetic_order": "antiferromagnetic"}, "notes_on_the_results": {"notes": ["Every transition is moved up by 1.02 eV, which makes the least direct gap 3.70 eV, as in HSE06. That is also its band gap, to within 0.02 eV.", "The transition across r²SCAN+U's least direct gap is forbidden or nearly so: its Kane energy 2|p|²/m is under 0.01 eV. The first transition at that point whose mean Kane energy is 1 eV or more lies 2.79 eV higher.", "Some polarisation reaches 1 per μm at 3.83 eV, and at 3.91 eV all of them do, a spread of 0.08 eV. The first polarisation lies at 12° from b and the last at 7° from c, 87° apart.", "Up to 11 eV, the mean ε₂, smoothed by 0.1 eV, has 5 peaks, of which the lowest in energy and the most prominent are 0.25 at 4.0 eV, 2.1 at 4.9 eV, 4.5 at 6.0 eV and 3.2 at 9.7 eV."]}, "run_times": {"this_property": ["HSE06 single point with band energies (24 atoms, 32 k-points, bands at 5 k-points, spin-polarised): 60 s on 16 vCPUs (AMD EPYC).", "r²SCAN+U single point with independent-particle optics (24 atoms, 144 k-points, 157 bands, k·p interpolation between the k-points, spin-polarised): 2.0 min on 16 vCPUs (Intel Xeon).", "r²SCAN+U single point with independent-particle optics (24 atoms, 144 k-points, 1 k-point for the optics, 45 empty bands, spin-polarised): 63 s on 16 vCPUs (Intel Xeon).", "Together these used 65 vCPU-minutes."]}}